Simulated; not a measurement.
{"formula": "Zr4Pd7Ga6", "space_group": "Im-3m", "property": "optical response and colour of a metal", "method": {"name": "r²SCAN", "program": "dft", "known_error": "In our tests on 21 metals, its reflectance near 633 nm missed the measured one by 4 percentage points in the median, but by 19 to 28 in copper, TiN and AuAl₂, and in an earlier test by 38 in VN."}, "notes": ["The spectrum is that of independent particles, without local fields or spin–orbit coupling. The free electrons' damping isn't calculated, but taken as 0.1 eV. The transitions between bands are smeared by 0.1 eV, and their lifetimes, which would smooth peaks and dips, are left out.", "A reflectance is a flat surface's at normal incidence, and the colour is that of its mirror reflection in daylight. They and ε are means over polarisations. The film is free-standing and has that mean ε, and the sunlight is AM1.5G. The sphere is far smaller than the wavelength, and a value for a range is a mean over photon energy. The dip is the lowest clear local minimum from 390 to 750 nm, and its place is only rough.", "The lowest plasmon is taken as the first energy at which ε₁ rises through zero with an ε₂ under 2, or under 5 if that zero is sharp. The strongest peak of energy loss can lie far higher. Over 8 eV ε₁ often grazes zero, so the plasmon can be many eV wide, and another zero could have counted. Its energy hasn't been tested against measurement."], "structure": {"cell": {"a": 8.266}, "sites": [["Zr", "8c", 0.25, 0.25, 0.25], ["Pd", "2a", 0, 0, 0], ["Pd", "12d", 0.25, 0, 0.5], ["Ga", "12e", 0.3128, 0, 0]], "relaxed_in": "r²SCAN", "starting_structure": "a calculated one from the Alexandria database"}, "values": {"unscreened_plasma_energy_of_free_electrons_eV": 2.45, "lowest_plasmon_eV": 14.62, "interband_onset_eV": null, "reflectance_percent": {"450 nm": 46, "550 nm": 45, "633 nm": 47, "650 nm": 46}, "permittivity_at_633_nm": {"ε1": 3.7, "ε2": 16}, "dip_in_reflectance": {"wavelength_nm": 560, "reflectance_percent": 44}, "interband_ε2": {"0.5 eV": 63, "0.75 eV": 66, "1 eV": 54, "1.25 eV": 30, "1.5 eV": 18, "2 eV": 16, "3 eV": 13, "5 eV": 10}, "colour_CIELAB": {"L*": 74, "a*": -1, "b*": 0, "C*": 1}, "sunlight_absorbed_by_an_opaque_piece_percent": 44, "daylight_through_a_10_nm_film_percent": 27, "absorption_of_a_small_sphere_in_water_um2_per_um3": {"400 to 700 nm": 15, "700 to 1350 nm": 6.2}, "mean_interband_ε2_from_800_to_2500_nm": 46}, "ground_state": {"method": "r²SCAN", "program": "dft", "energy_above_hull_meV_per_atom": 40, "magnetic_order": "none"}, "notes_on_the_results": {"notes": ["The mean ε₁ first rises through zero at 0.27 eV, but with an ε₂ of 91 that is too damped to count as a plasmon. The lowest zero that is sharp, or has little loss, is the plasmon at 14.62 eV.", "Up to 8 eV, the mean ε₂ of the transitions between bands has a local peak of 15 at 4.0 eV. It is already over 1 at 0.3 eV, the lowest energy that is looked at, so no onset is given. A clear window, in which it stays under 1 just above the plasmon, is looked for only where the plasmon lies under 5 eV.", "The absorption of a small sphere of it in water has no strong, clear peak between 0.5 and 5 eV, but rises to 51 μm² per μm³ by 5 eV. The sphere's plasmon needs ε₁ near −3.5 and a small ε₂."]}, "run_times": {"this_property": ["r²SCAN single point with independent-particle optics (17 atoms, 6×6×6 k-mesh, 267 bands, k·p interpolation between the k-points): 3.9 min on 4 vCPUs (Intel Xeon)."]}}